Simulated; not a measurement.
{"formula": "Mn2RuSn", "space_group": "I-4m2", "property": "electric field gradients and quadrupole couplings", "method": {"name": "r²SCAN", "program": "dft", "known_error": "In our tests on 74 crystals, none a known magnet or with a U, 83 quadrupole couplings lay typically 10% from the measured ones, but small ones can be far off, and in four salts with nearly degenerate d orbitals Fe's Mössbauer splittings were mostly 1.6 to 3 times too large."}, "notes": ["The gradients are for atoms at rest. Vzz is the tensor's principal value of largest size. A coupling is the size of eQVzz/h, for the isotope's tabulated quadrupole moment Q (Stone, IAEA, INDC(NDS)-0833, 2021). A site's number counts its element's sites in the structure's order.", "Spin–orbit coupling is left out, which can move the gradients at and beside Sn. In our tests it moved some heavy elements' by next to nothing, and Bi's in Bi₂Se₃ by over half.", "The gradients are those of the magnetic state, whose order, uneven filling of the orbitals or slight distortion can give a site a gradient or an asymmetry that the structure's symmetry forbids. Where it makes a site's atoms differ, the largest is given. An NQR line leaves out the hyperfine field of that order, which would split it.", "The remaining notes are on the crystal's structure and ground state.", "r²SCAN can give a metal moments that are too large, or that the real one lacks, and can choose the wrong order.", "r²SCAN's large moments on Mn made several metals' volumes over 5% too large in our tests."], "caution": "Some of these results are doubtful; see the notes after them.", "structure": {"cell": {"a": 3.977, "c": 7.804}, "sites": [["Mn", "2a", 0, 0, 0], ["Mn", "2c", 0, 0.5, 0.25], ["Ru", "2b", 0, 0, 0.5], ["Sn", "2d", 0, 0.5, 0.75]], "relaxed_in": "r²SCAN", "starting_structure": "a calculated one from the Materials Project"}, "values": {"sites": {"Mn1": {"Vzz_1e21_V_per_m2": 3.99, "asymmetry": 0.0, "Vzz_axis": "along c", "isotope": "55Mn", "quadrupole_coupling_size_MHz": 31.8, "highest_NQR_line_MHz": 9.55}, "Mn2": {"Vzz_1e21_V_per_m2": -3.15, "asymmetry": 0.0, "Vzz_axis": "along c", "isotope": "55Mn", "quadrupole_coupling_size_MHz": 25.1, "highest_NQR_line_MHz": 7.54}, "Ru": {"Vzz_1e21_V_per_m2": null}, "Sn": {"Vzz_1e21_V_per_m2": -3.78, "asymmetry": 0.0}}}, "ground_state": {"method": "r²SCAN", "program": "dft", "energy_above_hull_meV_per_atom": 0, "magnetic_order": "ferrimagnetic"}, "notes_on_the_results": {"notes": ["In 10²¹ V/m², Vzz comes out as −0.2 (asymmetry 0.00) at Ru. That isn't given as a value, since it changes much with the k-points.", "By Löwdin's projections, Mn1's d orbitals hold 5.58 electrons, and dxy + dx²−y² − (dxz + dyz)/2 − dz² is +0.02, with z along the axis of Vzz; Mn2's d orbitals hold 5.58 electrons, and dxy + dx²−y² − (dxz + dyz)/2 − dz² is 0.00, with z along the axis of Vzz. These counts move charge from anions to cations, so they compare only between sites with like neighbours, and to about 0.03 electron. A positive imbalance makes Vzz more positive, but uneven p orbitals, which aren't counted, often outweigh it.", "At Sn, a coarser mesh of k-points may change the gradient by up to a quarter, or by 0.04 × 10²¹ V/m² where it is small.", "The remaining notes are on the crystal's structure and ground state.", "The crystal's relaxation began in space group F-43m with 4 atoms in the primitive cell, and didn't keep that symmetry.", "Its opposed Mn moments are equal, as in an antiferromagnet, and it counts as ferrimagnetic only because no symmetry relates their sites.", "Against the structure on which the magnetic orders were first compared, the lowest one's relaxation strains the crystal by up to 21.2%."]}, "run_times": {"this_property": ["r²SCAN single point with electric field gradients, 2 runs (16 atoms, spin-polarised): 96 s (392 k-points) and 1.7 min (768 k-points) on 16 vCPUs.", "r²SCAN single point (16 atoms, 864 k-points, spin-polarised): 2.1 min on 16 vCPUs (AMD EPYC).", "Together these used 87 vCPU-minutes."]}}